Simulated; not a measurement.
{"formula": "RbZnF3", "space_group": "P6_3/mmc", "property": "Seebeck coefficient against doping and temperature", "of": {"carriers": "holes"}, "method": {"name": "Boltzmann equation at a constant relaxation time, on HSE06's bands with spin–orbit coupling, as our own script fitted them to its levels and r²SCAN's", "program": "The DFT code and BoltzTraP2 26.3.1", "known_error": "In our only tests with gaps over 1 eV in r²SCAN, on three oxides and TiCoSb, whose gaps reach 2.2 eV, it fell short of all 14 measured coefficients, typically by a third. Our checks add no k-points between the lines that a note describes, so a value can occasionally be off by several times what they show, above all where many bands cross near an edge, as in a supercell."}, "notes": ["Each mass is that of one parabolic band with as many holes and the same conductivity or Seebeck coefficient.", "The values without an axis are for grains of all orientations side by side.", "While one sign of carrier conducts, the coefficient depends on how the relaxation time changes with energy, and not on its length. The second set of values has scattering in proportion to the density of states, which in doped crystals missed measurements by more, nearly always falling short, and sometimes had the wrong sign.", "Doping only moves the Fermi level in the static crystal's bands, which is crude at 10²¹ per cm³. Phonon drag and polarons are left out, and whether the crystal can be so doped or so heated isn't calculated.", "The remaining notes are on the crystal's structure and ground state.", "The gap of a halide in r²SCAN is typically 25 to 35% too narrow, by our tests."], "caution": "Some of these results are doubtful; see the notes after them.", "structure": {"cell": {"a": 5.889, "c": 14.405}, "sites": [["Rb", "2b", 0, 0, 0.25], ["Rb", "4f", "1/3", "2/3", 0.0957], ["Zn", "2a", 0, 0, 0], ["Zn", "4f", "1/3", "2/3", 0.6536], ["F", "6h", 0.5167, 0.0334, 0.25], ["F", "12k", 0.1656, 0.3312, 0.5799]], "relaxed_in": "r²SCAN", "starting_structure": "a measured one from the Crystallography Open Database"}, "values": {"net_doping_per_cm3": [1e+18, 1e+19, 1e+20, 1e+21], "seebeck_coefficient_microvolt_per_K": {"300 K": [812, 614, 415, 215], "600 K": [841, 642, 444, 242], "900 K": [853, 654, 456, 254]}, "seebeck_coefficient_with_scattering_by_density_of_states_microvolt_per_K": {"300 K": [843, 644, 446, 252], "600 K": [887, 688, 490, 289], "900 K": [890, 692, 493, 291]}, "seebeck_coefficient_by_axis_microvolt_per_K": {"a": {"300 K": [824, 626, 427, 226], "600 K": [848, 650, 451, 249], "900 K": [857, 659, 460, 258]}, "c": {"300 K": [763, 564, 365, null], "600 K": [null, null, null, null], "900 K": [null, null, null, null]}}, "conductivity_over_relaxation_time_1e18_per_ohm_m_s": {"300 K": [0.0046, 0.046, 0.46, 4.5], "600 K": [0.004, 0.04, 0.4, 4.0], "900 K": [0.0037, 0.037, 0.36, 3.6]}, "conductivity_over_relaxation_time_by_axis_1e18_per_ohm_m_s": {"a": {"300 K": [0.0055, 0.055, 0.55, 5.5], "600 K": [0.0053, 0.053, 0.53, 5.2], "900 K": [0.0049, 0.049, 0.49, 4.8]}, "c": {"300 K": [0.0027, 0.027, 0.26, null], "600 K": [null, null, null, null], "900 K": [null, null, null, null]}}, "fermi_level_below_the_valence_band_top_eV": {"300 K": [-0.19, -0.13, -0.07, -0.01], "600 K": [-0.42, -0.3, -0.18, -0.05], "900 K": [-0.66, -0.48, -0.3, -0.11]}, "conductivity_mass_in_electron_masses": {"300 K": [6.2, 6.2, 6.2, 6.3], "600 K": [7.0, 7.0, 7.0, 7.1], "900 K": [7.7, 7.7, 7.7, 7.9]}, "seebeck_mass_in_electron_masses": {"300 K": [12, 12, 12, 11], "600 K": [7.4, 7.4, 7.3, 6.8], "900 K": [5.4, 5.4, 5.4, 5.0]}, "highest_power_factor_over_relaxation_time_1e10_W_per_m_K2_s": {"300 K": 21, "600 K": 23, "900 K": 23}, "doping_at_that_power_factor_per_cm3": {"300 K": 1e+21, "600 K": 1e+21, "900 K": 1e+21}, "seebeck_coefficient_at_that_power_factor_microvolt_per_K": {"300 K": 215, "600 K": 242, "900 K": 254}, "gap_of_these_bands_eV": 6.73}, "ground_state": {"method": "r²SCAN", "program": "dft", "energy_above_hull_meV_per_atom": 0, "magnetic_order": "none"}, "notes_on_the_results": {"notes": ["The holes are so heavy that they may hop rather than move in bands, which the calculation assumes.", "The bands are r²SCAN's, corrected by a fit to HSE06's own levels at 36 k-points. Near the edges the fit misses a point that is left out of it by about 1 meV, on average.", "The bands have a gap of 6.73 eV, against a gap of 5.03 eV in r²SCAN with spin–orbit coupling.", "The sums count the calculated bands' states within 1.2 eV of the band edges, with BoltzTraP2's limit on the Fermi function's argument (fd._FD_XMAX) set to 60. For the second set, our script finds the mean squared velocity at each energy in bins of 0.005 meV, on up to eight randomly shifted k-meshes.", "BoltzTraP2 interpolated the bands from 112 k-points that symmetry leaves distinct, and misses further points near the edges by about 1 meV. The crystal's lattice planes lie up to 14.4 Å apart, so each k-point near a band edge was put on a line of 12 across the zone, at right angles to those planes. As a check, the sums were repeated with lines of half as many, and with a Fourier series that is smoother from one line to the next, each time with other random shifts. That changes the given tables of Seebeck coefficients and conductivities by 5% or less, with a coefficient's size taken as at least 86 μV/K and at most 500. Any that it changes by over 5%, or doesn't give, is null, as is an axis's coefficient wherever its conductivity is. So is any mass or power factor that rests on one, or itself changes by over 10%, or whose best doping isn't settled.", "The highest power factor is sought among the dopings of 10¹⁷ to 10²¹ per cm³ that give the coefficient the carriers' own sign, and leave the Fermi level within 0.5 eV of the gap. At 300, 600 and 900 K it is still rising at one of those limits."]}, "run_times": {"this_property": ["r²SCAN+SOC single point with band energies, 5 runs (30 atoms, 32 k-points): from 21 s (bands at 6 k-points) to 42 s (bands at 16 k-points) on 16 vCPUs (Intel Xeon), summing to 2.7 min.", "Gaussian-process model of a hybrid's correction to the bands, 3 runs: 1 s each on 4 vCPUs (AMD EPYC), summing to 3 s.", "HSE06+SOC single point with band energies, 5 runs (30 atoms, 18 k-points, bands at 6 k-points, light settings): 2.0 to 5.2 min each on 32 vCPUs, summing to 18 min.", "r²SCAN+SOC single point with band energies, 2 runs (30 atoms, 32 k-points): 83 s (bands at 39 k-points) and 1.7 min (bands at 40 k-points) on 16 vCPUs (Intel Xeon).", "BoltzTraP2, band interpolation and Boltzmann transport, 3 runs (30 atoms, 19 bands): from 14 s (112 irreducible k-points) to 23 s (82 irreducible k-points) on 4 vCPUs (AMD EPYC), summing to 59 s.", "Together these used 11 vCPU-hours."]}}